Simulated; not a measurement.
{"formula": "YMnCo", "space_group": "Imma", "property": "orbital make-up of the electronic states", "method": {"name": "r²SCAN, with Löwdin's projections of the states", "program": "our DFT code", "known_error": "In our tests on 61 crystals, our DFT code and VASP agreed within 0.05 eV on a centre and 1 point on a share nine times in ten, but another choice of orbitals often changes a share by 10 to 60% of itself, and typically moves a centre by 0.1 eV, or by 0.3 for an early metal's d and 0.7 for a metal's p."}, "notes": ["Our DFT code projects the states on free atoms' orbitals, made orthogonal by Löwdin's method, and our own script averages over energy, so counts and shares are approximate.", "A shell's centre is the mean energy of the middle 80% of its filled states, over all its element's atoms, and its marks are the means around their 10% and 90% points. Its count includes its share of the bonds, so a formally empty shell has one too.", "Energies are from the Fermi level, and states are counted down to −12 eV, or −17 for Y 4d. A shell may have gaps between its marks, so its centre is a mean and needn't be a level. Weight in a distant band can pull a mark far out, and the centre too.", "Densities of states are of both spins, and are converged to about 5%, except beside narrow peaks and in dips. Those at the Fermi level are averaged over about 0.1 eV, so beside a steep edge they take in its tail.", "The rest of the states lies in shells that aren't named, such as most elements' outer s, or in no orbital, as between the atoms. Most metals' empty p shells aren't projected on, so their neighbours' counts and shares take in part of that weight.", "The d shell of Y is wide enough to take in part of the neighbours' states, so its weight in the filled states and at the Fermi level can be too high.", "The remaining notes are on the crystal's structure and ground state.", "r²SCAN puts the magnetic metals Cr, Fe and Co too low in energy beside many of their compounds, so one that has been made can seem unstable, most of all where that element is among its competing phases.", "r²SCAN can give a metal moments that are too large, or that the real one lacks, and can choose the wrong order.", "r²SCAN's large moments on Mn made several metals' volumes over 5% too large in our tests."], "values": {"filled_shells": {"Y 4d": {"electrons_per_atom": 2.4, "centre_eV": -1.86, "lower_mark_eV": -3.9, "upper_mark_eV": -0.3}, "Mn 3d": {"electrons_per_atom": 5.7, "centre_eV": -2.24, "lower_mark_eV": -3.5, "upper_mark_eV": -0.7}, "Co 3d": {"electrons_per_atom": 7.8, "centre_eV": -1.95, "lower_mark_eV": -3.4, "upper_mark_eV": -0.8}}, "states_at_the_fermi_level_per_eV_per_atom": 0.65, "mean_states_per_eV_per_atom_in_ranges_from_the_fermi_level": {"−1.5 to 0 eV": 1.38, "−0.3 to 0 eV": 0.79, "0 to 0.3 eV": 0.55, "0 to 1.5 eV": 0.76}, "shares_at_the_fermi_level_percent": {"Y 4d": 29, "Mn 3d": 27, "Co 3d": 23, "the rest": 22}, "states_at_the_fermi_level_per_eV_per_atom_of_its_element": {"Y 4d": 0.56, "Mn 3d": 0.52, "Co 3d": 0.45}}, "structure": {"cell": {"a": 5.198, "b": 5.528, "c": 7.121}, "sites": [["Y", "4e", 0, 0.25, 0.6157], ["Mn", "4a", 0, 0, 0], ["Co", "4c", 0.25, 0.25, 0.25]], "relaxed_in": "r²SCAN", "starting_structure": "a calculated one from the Materials Project"}, "ground_state": {"method": "r²SCAN", "program": "our DFT code", "energy_above_hull_meV_per_atom": 76, "magnetic_order": "ferromagnetic"}, "notes_on_the_results": {"notes": ["Within 1.5 eV of the Fermi level the density of states, per eV and atom and averaged over about 0.1 eV, is highest (2.09) at −1.15 eV. Within 1.5 eV of the Fermi level it is lowest (0.51) at +0.25 eV."]}, "run_times": {"this_property": ["Our DFT code, r²SCAN single point with density of states (6 atoms, 9×9×9 k-mesh, 17×17×17 k-mesh for the density of states, spin-polarised): 52 s on 16 vCPUs (AMD EPYC)."]}}